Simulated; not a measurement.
{"formula": "Y4Rh5In", "space_group": "P4/mmm", "property": "relaxed structure and formation energy", "method": {"name": "r²SCAN", "program": "dft", "known_error": "On alloys and other crystals with few anions or none in our tests, it missed measured formation enthalpies by 0.05 eV per atom and volumes by 1.5% on average. Its competing phases and elements may have used any of our builds. Put on one zero, their energies agreed within 0.13 meV per atom in nine of ten, but about one magnetic run in fifty ended in another state."}, "notes": ["A learned potential took the relaxation's first steps, and DFT finished it. No distortion of lower symmetry was looked for, except any that an order of spins or orbitals brings, so the crystal may be unstable against one.", "The hull is built from a list of measured and predicted phases of these elements, in the same method. Most of those were relaxed by a learned potential and then loosely by DFT, which in a few left the potential's cell as it was.", "In our tests the cohesive energies of 22 transition metals missed by 0.4 eV per atom on average, and a compound carries its elements' errors in proportion.", "The states at the Fermi level are averaged over about 0.1 eV.", "A label such as Y1 counts that element's sites, in the structure's order.", "The formation energy is relative to hcp Y (ferromagnetic in r²SCAN, unlike the real metal; the moments lower that metal by about 40 meV per Y atom), fcc Rh and tetragonal In.", "Our list of phases has no other structure of this formula, so none was compared."], "values": {"formation_energy_eV_per_atom": -0.804, "energy_above_hull_meV_per_atom": 44, "cohesive_energy_eV_per_atom": 5.41, "band_gap_eV": 0.0, "states_at_fermi_level_per_eV_per_atom": 0.42, "unenhanced_sommerfeld_coefficient_mJ_per_K2_per_mol_of_atoms": 1.0, "density_g_per_cm3": 8.51, "volume_Å3_per_atom": 19.21, "magnetic_order": "none", "dimensions_of_bonding": 3, "is_polar": false, "nearest_neighbours_Å": {"Rh–In": 2.83, "Y–Rh": 2.94}, "neighbours": {"Y1": "8 Rh (4 at 2.94 and 4 at 2.95 Å) and 6 Y (4 at 3.40 and 2 at 3.42 Å)", "Y2": "8 Rh (4 at 2.94 and 4 at 2.96 Å), 1 In at 3.18 Å and 5 Y (4 at 3.40 and 1 at 3.42 Å)", "Rh1": "8 Y at 2.95 Å and 6 Rh at 3.40 Å", "Rh2": "8 Y (4 at 2.94 and 4 at 2.96 Å) and 6 Rh (5 at 3.40 and 1 at 3.42 Å)", "Rh3": "4 In at 2.83 Å, 4 Y at 2.94 Å and 6 Rh (1 at 2.97, 4 at 3.40 and 1 at 3.42 Å)", "In": "8 Rh at 2.83 Å and 2 Y at 3.18 Å"}, "shortest_distances_of_other_pairs_Å": {"In–In": 3.4}, "lowest_mixture_of_other_formulas": [{"formula": "YRh", "space_group": "Pm-3m", "share_of_atoms": 0.6, "formation_energy_eV_per_atom": -0.874, "structure_is_from": "the Materials Project"}, {"formula": "YRh2In", "space_group": "Fm-3m", "share_of_atoms": 0.4, "formation_energy_eV_per_atom": -0.81, "structure_is_from": "the Materials Project"}], "energy_above_that_mixture_meV_per_atom": 44}, "structure": {"cell": {"a": 3.4, "c": 16.616}, "sites": [["Y", "2g", 0, 0, 0.1028], ["Y", "2g", 0, 0, 0.3084], ["Rh", "1c", 0.5, 0.5, 0], ["Rh", "2h", 0.5, 0.5, 0.2049], ["Rh", "2h", 0.5, 0.5, 0.4105], ["In", "1b", 0, 0, 0.5]], "relaxed_in": "r²SCAN", "before_relaxation": {"source": "a calculated one from the Alexandria database", "space_group": "P4/mmm", "cell": {"a": 3.438, "c": 16.594}, "sites": [["Y", "2g", 0, 0, 0.1025], ["Y", "2g", 0, 0, 0.3077], ["Rh", "1c", 0.5, 0.5, 0], ["Rh", "2h", 0.5, 0.5, 0.2046], ["Rh", "2h", 0.5, 0.5, 0.4098], ["In", "1b", 0, 0, 0.5]]}}, "notes_on_the_results": {"notes": ["No lower state came from starting with parallel spins."]}, "run_times": {"relaxation_and_ground_state": ["The learned potential PET-MAD, first guess at the structure, which DFT may not use (10 atoms): 13 s on 4 vCPUs (AMD EPYC).", "r²SCAN single point, 5 runs (10 atoms): from 11 s (200 k-points, light settings) to 23 s (200 k-points, spin-polarised, light settings) on 4 vCPUs (AMD EPYC), summing to 82 s.", "r²SCAN relaxation (10 atoms, 256 k-points, 4 steps): 8 s on 16 vCPUs (AMD EPYC).", "r²SCAN single point with band energies (10 atoms, 256 k-points, bands at 141 k-points): 9 s on 16 vCPUs (AMD EPYC).", "Together these used 11 vCPU-minutes."]}}